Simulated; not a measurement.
{"formula": "C18H22N4O8", "space_group": "P-1", "property": "spin–orbit splittings at the band edges", "method": {"name": "r²SCAN with spin–orbit coupling", "program": "dft", "known_error": "In our tests on 11 semiconductors with no atom heavier than tellurium, r²SCAN's split-off energies were typically 5% under the measured ones (in Carrier and Wei, arXiv:cond-mat/0403409), while its gaps are usually too narrow, and its spin splittings have had only one test against measurement (Sakano et al., arXiv:1205.3005)."}, "notes": ["The bands, and so the gap, were made self-consistent with spin–orbit coupling, with no atom moved.", "The crystal has an inversion, which with time reversal keeps every level twofold, so no band's spins are split.", "Coordinates of k are in the reciprocal axes of the conventional cell.", "The remaining notes are on the crystal's structure and ground state.", "In a crystal of molecules, the gap in r²SCAN+rVV10 was typically 35 to 45% narrower than by G₀W₀ in our tests."], "values": {"r²SCAN_gap_without_the_coupling_eV": 2.07, "r²SCAN_gap_with_the_coupling_eV": 2.07, "valence_top_at": "zone-boundary point k = (0.5, 0, 0)", "conduction_bottom_at": "zone-boundary point k = (0.5, 0, −0.5)", "valence_spin_splitting_meV": 0, "valence_spin_splitting_coefficient_α_eV_Å": 0, "conduction_spin_splitting_meV": 0, "conduction_spin_splitting_coefficient_α_eV_Å": 0}, "structure": {"cell": {"a": 6.195, "b": 7.05, "c": 10.908, "alpha": 98.1, "beta": 95.22, "gamma": 103.58}, "sites": [["C", "2i", 0.0082, 0.4175, 0.1752], ["C", "2i", 0.0253, 0.3475, 0.2957], ["C", "2i", 0.0293, 0.9365, 0.1103], ["C", "2i", 0.0845, 0.2425, 0.5321], ["C", "2i", 0.1306, 0.7671, 0.5244], ["C", "2i", 0.1591, 0.7157, 0.6412], ["C", "2i", 0.179, 0.1065, 0.9564], ["C", "2i", 0.2383, 0.3503, 0.352], ["C", "2i", 0.2689, 0.2962, 0.4678], ["H", "2i", 0.0575, 0.8904, 0.1997], ["H", "2i", 0.1931, 0.5721, 0.9787], ["H", "2i", 0.2649, 0.1992, 0.6749], ["H", "2i", 0.2709, 0.8132, 0.4735], ["H", "2i", 0.3264, 0.1887, 0.9236], ["H", "2i", 0.327, 0.7208, 0.6822], ["H", "2i", 0.3315, 0.7078, 0.8733], ["H", "2i", 0.3807, 0.3976, 0.3029], ["H", "2i", 0.4346, 0.3009, 0.5113], ["H", "2i", 0.3755, 0.6901, 0.2324], ["H", "2i", 0.4578, 0.9176, 0.2365], ["O", "2i", 0.107, 0.2022, 0.6483], ["O", "2i", 0.1816, 0.5084, 0.1357], ["O", "2i", 0.4074, 0.081, 0.1291], ["O", "2i", 0.4837, 0.8102, 0.2788], ["N", "2i", 0.1913, 0.6162, 0.8932], ["N", "2i", 0.2103, 0.0427, 0.0668]], "relaxed_in": "r²SCAN+rVV10", "starting_structure": "a measured one from the Crystallography Open Database"}, "ground_state": {"method": "r²SCAN+rVV10", "program": "dft", "energy_above_hull_meV_per_atom": 232, "magnetic_order": "none"}, "notes_on_the_results": {"notes": ["Without the coupling, neither edge is a threefold level that lies clear of the other bands, so no split-off energy is given.", "The remaining notes are on the crystal's structure and ground state.", "Its volume ends 8% smaller than in the measured structure from which it began. The calculation leaves out thermal and zero-point expansion."]}, "run_times": {"this_property": ["r²SCAN single point, 2 runs (52 atoms): 6 s (24 k-points) and 16 s (90 k-points) on 16 vCPUs (AMD EPYC).", "r²SCAN single point with band energies, 2 runs (52 atoms, 24 k-points): 14 s (bands at 47 k-points) and 24 s (bands at 87 k-points) on 16 vCPUs.", "r²SCAN+SOC single point with band energies (52 atoms, 24 k-points, with a search for the band edges over many further k-points): 18 s on 16 vCPUs (AMD EPYC).", "Together these used 21 vCPU-minutes."]}}